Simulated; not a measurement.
{"material": "amorphous Zn₄₄Ge₃₀W₂₀In₆ oxide", "nominal_atomic_percent": {"Ge": 10.99, "In": 2.2, "O": 63.37, "W": 7.33, "Zn": 16.12}, "how_its_cells_were_made": "The learned potential PET-MAD-S 1.6 cooled 6 melts of about 99 atoms (starting temperature 2900 to 3900 K) at 64 to 86 K/ps, with its pressure corrected to DFT's, to 45% of their starting temperature, and then to 300 K in a few ps. VASP, in r²SCAN+rVV10 without spin, then relaxed each glass's atoms and volume at 0 K. Springs kept the hot anions from pairing. So fast a quench leaves more disorder than a real glass has, and the composition may really crystallise or unmix.", "cells": 6, "density": {"method": "The volume that VASP's r²SCAN+rVV10 gave after the learned potential's quench.", "known_error": "It was 4% from the measured density (root mean square) in 45 oxide glasses and dense films.", "g_per_cm3": 5.48}, "thermal_conductivity": {"method": "Calculated by the harmonic theory of Allen and Feldman, in r²SCAN+rVV10 without spin, by our plane-wave PAW DFT code. That relaxed each cell's atoms again at its volume, to 0.003 eV/Å, and found its force constants by perturbation theory, at 500 eV and Γ. They were interpolated to 4×4×4 wavevectors, with the long-ranged forces of the Born charges. A mode's diffusivity sums its couplings to the others by the heat flux, and we gave that sum's delta function a Gaussian's standard deviation of 0.99 to 1.1 meV, which is four spacings of the lower half of the modes. The modes have Bose–Einstein statistics, and the structure is frozen at every temperature. Anharmonicity, the long free paths of sound waves, any electrons' heat and a film's interfaces are left out.", "known_error": "It usually reads low, and it failed its check on films. For about 55 bulk oxide glasses at room temperature, it gave a median 0.8 of the measured value, and 0.65 to 1.1 for eight in ten. About a quarter of those were measured as diffusivities, which we multiplied by our own heat capacities. For 19 oxide and nitride films the median was 0.8 too, but that range was 0.5 to 1.6, and it predicted the changes between one laboratory's films no better than assuming none. In–Zn and In–Ga–Zn oxides read 0.45 to 0.75, and no oxide of Hf or Zr could be checked. Other temperatures are nearly unchecked, and the cold values can be much lower still, as Si₃N₄'s was at 100 K.", "numerical_tests": "In tests on three to fourteen oxide cells each, other k-points, a higher cutoff or HSE06 moved the value at 300 K by under 2%. Twice the atoms moved Al₂O₃'s by 2%, and SiO₂'s by −1 ± 8%. VASP's force constants, with our own sum, agreed within 3% in two cells.", "cautions": ["Some of these results are doubtful; see the notes after them."], "at_300_k_w_per_m_k": 0.579, "its_standard_error_over_the_cells": 0.008, "by_cell_at_300_k_w_per_m_k": {"1": 0.582, "2": 0.562, "3": 0.562, "4": 0.618, "5": 0.572, "6": 0.581}, "thermal_diffusivity_at_300_k_mm2_per_s": 0.254, "by_temperature_w_per_m_k": {"100 K": 0.358, "150 K": 0.451, "200 K": 0.51, "250 K": 0.55, "300 K": 0.579, "400 K": 0.617, "500 K": 0.64, "600 K": 0.653}, "notes_on_the_results": {"cautions": ["In cell 1, some interpolated modes away from Γ are imaginary, and are left out."]}}, "minimum_thermal_conductivity": {"method": "Cahill and Pohl's formula, for comparison, with the speeds of sound from Voigt's averages of VASP's r²SCAN+rVV10 elastic constants. For those a learned potential proposed how the ions follow a strain.", "known_error": "For about 75 oxides and nitrides, the value at 300 K was a median 1.0 times the measured one, and 0.7 to 1.6 for eight in ten. Such cells' Young's moduli average about a fifth under the measured ones, so the speeds are probably a tenth low.", "longitudinal_and_transverse_speeds_km_per_s": [4.02, 2.09], "at_300_k_w_per_m_k": 0.75, "at_high_temperature_w_per_m_k": 0.81}, "thermodynamics": {"method": "Our harmonic sums over the same r²SCAN+rVV10 modes of our DFT code, at constant volume.", "known_error": "They weren't checked against measurements. They leave out anharmonicity, expansion, the glass transition and the configurational entropy.", "heat_capacity_j_per_g_k": {"100 K": 0.196, "150 K": 0.276, "200 K": 0.336, "250 K": 0.381, "300 K": 0.416, "400 K": 0.463, "500 K": 0.492, "600 K": 0.51}, "vibrational_entropy_at_300_k_j_per_k_and_mole_of_atoms": 21.6, "zero_point_energy_mev_per_atom": 70.0}, "vibrations": {"method": "Our sums over the same harmonic r²SCAN+rVV10 modes and Allen–Feldman diffusivities of our DFT code, with the cells pooled. A participation ratio is 1 where all atoms share a mode's energy equally.", "known_error": "They weren't checked against measurements. In four cells of various glasses, VASP's wavenumbers agreed within about 5 cm⁻¹ (root mean square). So small a cell describes the lowest band poorly, and overstates a localised mode's participation ratio.", "columns": ["per cent of the modes", "their mean diffusivity in mm²/s", "per cent of the conductivity at 300 K", "their mean participation ratio at Γ", "per cent of the infrared intensity at Γ, by the Born charges of every cell"], "by_wavenumber_per_cm": {"0 to 100": [12.8, 0.442, 29.8, 0.28, 1.1], "100 to 200": [20.0, 0.316, 32.1, 0.37, 5.1], "200 to 300": [16.2, 0.234, 17.8, 0.39, 8.9], "300 to 400": [12.9, 0.171, 9.3, 0.31, 10.1], "400 to 500": [9.4, 0.107, 3.7, 0.17, 11.3], "500 to 600": [7.2, 0.097, 2.2, 0.11, 11.1], "600 to 700": [3.4, 0.099, 0.8, 0.08, 11.1], "700 to 800": [7.6, 0.157, 2.4, 0.13, 22.5], "800 to 900": [6.6, 0.158, 1.6, 0.12, 14.3], "900 to 1000": [3.4, 0.08, 0.3, 0.06, 4.1], "1000 to 1100": [0.6, 0.014, 0.0, 0.03, 0.6]}}, "dielectric_response": {"method": "Perturbation theory in r²SCAN+rVV10 by our DFT code, on a shifted 2×2×2 mesh, with the ions' part from the harmonic modes at Γ. One soft mode can dominate that part in a cell, so these are medians over every cell.", "known_error": "These weren't themselves checked against measurements. In 356 oxide cells both constants were a median 2% above those of a method in VASP, whose static constant erred by about 25% against measured oxides. That one was 1.6 to 1.8 times too high for five of nine films with much La or Zr, and only 0.4 to 0.6 of the four highest measured constants, those of Nb₂O₅, SrTa₂O₆, LaLuO₃ and a bismuth borate.", "electronic_dielectric_constant": 3.54, "static_dielectric_constant": 12.2, "mean_born_charges_e": {"Ge": 3.48, "In": 3.37, "O": -1.87, "W": 4.93, "Zn": 2.27}}, "run_times": ["r²SCAN+rVV10 relaxation, perturbation theory with a field and Allen–Feldman sums in our DFT code, 6 runs (98 to 102 atoms): 594 to 698 s each on 16 vCPUs (AMD EPYC)."]}